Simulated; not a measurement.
{"formula": "Ca3DyBi3", "space_group": "Cc", "property": "relaxed structure and formation energy", "method": {"name": "r²SCAN+rVV10", "program": "our DFT code"}, "notes": ["A learned potential took the relaxation's first steps, and DFT finished it. No distortion of lower symmetry was looked for, except any that an order of spins or orbitals brings, so the crystal may be unstable against one.", "The values with spin–orbit coupling rest on a further run, with no atom moved. All the others leave it out. In our tests on four compounds of Pb, formation energies lay 0.12 eV per atom below measured enthalpies on average without the coupling, and 0.03 below with it.", "The hull is built from a list of measured and predicted phases of these elements, in the same method. Most of those were relaxed by a learned potential and then loosely by DFT, which in a few left the potential's cell as it was.", "A label such as Ca1 counts that element's sites, in the structure's order.", "Our list of phases has no other structure of this formula, so none was compared.", "Dy is calculated as trivalent, with its 4f electrons held in the core, so their moment and levels are left out. Its PAW file is pslibrary's, regenerated with an added f projector that was set by agreement with VASP.", "Holding 4f in the core leaves false steps in formation energy from one lanthanide to the next. The energy above the hull mostly cancels these steps. A frozen 4f shell overstates the lanthanides' contraction. In our r²SCAN tests against measured cells, insulators' volumes were typically 2% too large with Pr or Nd and 1 to 2% too small with Dy to Tm, against 0.5% too large with Y, La or Lu.", "Without spin–orbit coupling, the gap in r²SCAN+rVV10 of a compound of Pb, Bi or Po can be far wider than the real one, as it is in PbTe and Bi₂Te₃.", "Its values with spin–orbit coupling are our DFT code's without it, plus the changes that VASP finds in r²SCAN, since our DFT code can't add it with our PAW files that hold 4f electrons in the core."], "caution": "Some of these results are doubtful; see the notes after them.", "structure": {"cell": {"a": 9.529, "b": 13.377, "c": 8.274, "beta": 125.08}, "sites": [["Ca", "4a", 0, -0.0001, 0], ["Ca", "4a", 0.1005, 0.2484, 0.7113], ["Ca", "4a", 0.3152, 0.1792, 0.3482], ["Dy", "4a", 0.0683, 0.4269, 0.3522], ["Bi", "4a", 0.2422, 0.3802, 0.1031], ["Bi", "4a", 0.3175, 0.0605, 0.982], ["Bi", "4a", 0.4282, 0.3105, 0.7235]], "relaxed_in": "r²SCAN+rVV10", "before_relaxation": {"source": "a guess, made by putting other elements into another crystal's structure, and relaxing or resizing it with learned potentials", "space_group": "Cc", "cell": {"a": 9.589, "b": 13.46, "c": 8.322, "beta": 125}, "sites": [["Ca", "4a", 0, 0.0001, 0], ["Ca", "4a", 0.1038, 0.2495, 0.7147], ["Ca", "4a", 0.3156, 0.1801, 0.352], ["Dy", "4a", 0.0678, 0.4286, 0.3537], ["Bi", "4a", 0.2434, 0.3804, 0.105], ["Bi", "4a", 0.3182, 0.0609, 0.9837], ["Bi", "4a", 0.4301, 0.3108, 0.7268]]}}, "values": {"formation_energy_eV_per_atom": -1.103, "energy_above_hull_meV_per_atom": 0, "band_gap_eV": 0.63, "gap_is_direct": false, "least_direct_gap_eV": 0.84, "density_g_per_cm3": 7.0, "volume_Å3_per_atom": 30.83, "magnetic_order_without_4f_moments": "none", "formation_energy_with_spin_orbit_eV_per_atom": -1.073, "dimensions_of_bonding": 3, "is_polar": true, "nearest_neighbours_Å": {"Dy–Bi": 3.12, "Ca–Bi": 3.17}, "neighbours": {"Ca1, Ca2 and Ca3": "6 Bi at 3.17 to 3.46 Å, 2 Ca at 3.62 to 3.63 Å and 1 Dy at 3.68 to 3.70 Å", "Dy": "6 Bi at 3.12 to 3.39 Å and 3 Ca (1 at 3.68, 1 at 3.69 and 1 at 3.70 Å)", "Bi1 and Bi2": "2 Dy at 3.12 to 3.36 Å and 6 Ca at 3.18 to 3.45 Å", "Bi3": "6 Ca at 3.17 to 3.46 Å and 2 Dy at 3.37 and 3.39 Å"}, "lowest_mixture_of_other_formulas": [{"formula": "Ca3Bi2", "space_group": "Pnma", "share_of_atoms": 0.714, "formation_energy_eV_per_atom": -1.056, "structure_is_from": "our own calculations"}, {"formula": "DyBi", "space_group": "Fm-3m", "share_of_atoms": 0.286, "formation_energy_eV_per_atom": -1.126, "structure_is_from": "the Materials Project"}], "energy_above_that_mixture_meV_per_atom": -27}, "notes_on_the_results": {"notes": ["With a gap as narrow as this crystal's, r²SCAN+rVV10 can put the wrong valley lowest, as it does in Ge.", "The formation energy is relative to fcc Ca, hcp Dy (taken without spin, though weak 5d moments would lower that metal by about 20 meV per atom in r²SCAN with 4f frozen) and rhombohedral Bi.", "The relaxed crystal is itself among the listed phases, one built by analogy with a form of Eu₃DySb₃.", "No moments survive from a start with parallel spins.", "The band gap is indirect, from Γ to a point near k = (0.25, 0.58, −0.58). The least direct gap lies at Γ. The calculation leaves out spin–orbit coupling, which may narrow or close its gap. In our tests on 266 insulators with bismuth, it took 0.45 eV off the gap in the median, and up to 1.7. Here k is in the reciprocal axes of the conventional cell.", "In VASP's r²SCAN, the gap with spin–orbit coupling is 0.15 eV, against 0.66 eV without it. Its band edges weren't searched for again with spin–orbit coupling, so its gap with that may be too wide. Its two gaps alone don't show whether spin–orbit coupling has inverted the bands. That doesn't show what the gap in our DFT code's r²SCAN+rVV10 would be with the coupling."], "on_the_method": {"known_error": "On compounds with a large volume per atom in our tests, it missed measured formation enthalpies by 0.06 eV per atom and volumes by 1.7% on average. Its competing phases and elements may have used any of our builds. Put on one zero, their energies agreed within 0.13 meV per atom in nine of ten, but about one magnetic run in fifty ended in another state."}}, "run_times": {"relaxation_and_ground_state": ["The learned potential PET-OMat, first guess at the structure, which DFT may not use (14 atoms): 13 s on 4 vCPUs (Intel Xeon).", "Our DFT code, r²SCAN+rVV10 single point (14 atoms, 3×3×3 k-mesh, spin-polarised): 2.4 min on 4 vCPUs (Intel Xeon).", "Our DFT code, r²SCAN+rVV10 single point, 2 runs (14 atoms): 27 s (128 k-points) and 30 s (96 k-points) on 16 vCPUs (Intel Xeon).", "Our DFT code, r²SCAN+rVV10 relaxation (14 atoms, 45 k-points, 5 steps): 28 s on 16 vCPUs (Intel Xeon).", "Our DFT code, r²SCAN+rVV10 single point with band energies, 2 runs (14 atoms, 60 k-points): 11 s (bands at 35 k-points) and 41 s (bands at 85 k-points) on 16 vCPUs."]}}